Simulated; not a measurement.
{"formula": "Sc3Pd", "space_group": "Cmcm", "property": "orbital make-up of the electronic states", "method": {"name": "r²SCAN, with Löwdin's projections of the states", "program": "our DFT code", "known_error": "In our tests on 61 crystals, our DFT code and VASP agreed within 0.05 eV on a centre and 1 point on a share nine times in ten, but another choice of orbitals often changes a share by 10 to 60% of itself, and typically moves a centre by 0.1 eV, or by 0.3 for an early metal's d and 0.7 for a metal's p."}, "notes": ["Our DFT code projects the states on free atoms' orbitals, made orthogonal by Löwdin's method, and our own script averages over energy, so counts and shares are approximate.", "A shell's centre is the mean energy of the middle 80% of its filled states, over all its element's atoms, and its marks are the means around their 10% and 90% points. Its count includes its share of the bonds, so a formally empty shell has one too.", "Energies are from the Fermi level, and states are counted down to −12 eV, or −17 for Sc 3d. A shell may have gaps between its marks, so its centre is a mean and needn't be a level. Weight in a distant band can pull a mark far out, and the centre too.", "Densities of states are of both spins, and are converged to about 5%, except beside narrow peaks and in dips. Those at the Fermi level are averaged over about 0.1 eV, so beside a steep edge they take in its tail.", "The rest of the states lies in shells that aren't named, such as most elements' outer s, or in no orbital, as between the atoms. Most metals' empty p shells aren't projected on, so their neighbours' counts and shares take in part of that weight.", "The d shell of Sc is wide enough to take in part of the neighbours' states, so its weight in the filled states and at the Fermi level can be too high.", "The remaining notes are on the crystal's structure and ground state.", "r²SCAN can give a metal moments that are too large, or that the real one lacks, and can choose the wrong order."], "caution": "The crystal's structure or ground state is in some doubt; see the notes after the results.", "values": {"filled_shells": {"Sc 3d": {"electrons_per_atom": 1.8, "centre_eV": -1.29, "lower_mark_eV": -3.9, "upper_mark_eV": -0.2}, "Pd 4d": {"electrons_per_atom": 9.3, "centre_eV": -3.84, "lower_mark_eV": -4.3, "upper_mark_eV": -3.2}}, "states_at_the_fermi_level_per_eV_per_atom": 0.85, "mean_states_per_eV_per_atom_in_ranges_from_the_fermi_level": {"−1.5 to 0 eV": 0.82, "−0.3 to 0 eV": 1.05, "0 to 0.3 eV": 0.95, "0 to 1.5 eV": 1.29}, "shares_at_the_fermi_level_percent": {"Sc 3d": 77, "Pd 4d": 3, "the rest": 21}, "states_at_the_fermi_level_per_eV_per_atom_of_its_element": {"Sc 3d": 0.87, "Pd 4d": 0.09}}, "structure": {"cell": {"a": 3.409, "b": 11.577, "c": 8.879}, "sites": [["Sc", "4c", 0, 0.062, 0.25], ["Sc", "8f", 0, 0.3651, 0.0604], ["Pd", "4c", 0, 0.7548, 0.25]], "relaxed_in": "r²SCAN", "starting_structure": "a calculated one from the Alexandria database"}, "ground_state": {"method": "r²SCAN", "program": "our DFT code", "energy_above_hull_meV_per_atom": 41, "magnetic_order": "ferromagnetic", "kind_of_order_is_decided_in_this_method": false}, "notes_on_the_results": {"notes": ["Within 1.5 eV of the Fermi level the density of states, per eV and atom and averaged over about 0.1 eV, is highest (1.81) at the upper end of that range. Within 1.5 eV of the Fermi level it is lowest (0.56) at −1.20 eV.", "The remaining notes are on the crystal's structure and ground state.", "Another structure of this formula, one built by analogy with a form of Y₃Pd, in space group Pnma, lies 6 meV per atom below the crystal.", "The magnetic order is undecided, since the lowest states are too close to rank with confidence."]}, "run_times": {"this_property": ["Our DFT code, r²SCAN single point with density of states (8 atoms, 484 k-points, 3,200-point k-mesh for the density of states, spin-polarised): 2.0 min on 16 vCPUs (Intel Xeon)."]}}